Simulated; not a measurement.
{"formula": "K4Ag2AsP", "space_group": "Amm2", "property": "electric field gradients and quadrupole couplings", "method": {"name": "r²SCAN+rVV10", "program": "dft", "known_error": "In our tests on 74 crystals, 83 quadrupole couplings of various elements lay typically 10% from the measured ones, and within 25% four times in five, though small ones can be far off."}, "notes": ["The gradients are for atoms at rest. Vzz is the tensor's principal value of largest size. A coupling is the size of eQVzz/h, for the isotope's tabulated quadrupole moment Q (Stone, IAEA, INDC(NDS)-0833, 2021). A site's number counts its element's sites in the structure's order.", "The remaining notes are on the crystal's structure and ground state.", "The gap in r²SCAN+rVV10 is typically 20 to 30% too narrow, by our tests."], "values": {"sites": {"K1": {"Vzz_1e21_V_per_m2": -1.14, "asymmetry": 0.04, "isotope": "39K", "quadrupole_coupling_size_MHz": 1.67, "highest_NQR_line_MHz": 0.833}, "K2": {"Vzz_1e21_V_per_m2": -1.29, "asymmetry": 0.07, "isotope": "39K", "quadrupole_coupling_size_MHz": 1.88, "highest_NQR_line_MHz": 0.939}, "Ag": {"Vzz_1e21_V_per_m2": -21.6, "asymmetry": 0.2}, "As": {"Vzz_1e21_V_per_m2": -6.62, "asymmetry": 0.75, "Vzz_axis": "along b", "isotope": "75As", "quadrupole_coupling_size_MHz": 49.8, "highest_NQR_line_MHz": 27.1}, "P": {"Vzz_1e21_V_per_m2": -2.65, "asymmetry": 0.47}}}, "structure": {"cell": {"a": 5.912, "b": 9.813, "c": 7.777}, "sites": [["K", "4d", 0, 0.1697, 0], ["K", "4e", 0.5, 0.172, 0.2816], ["Ag", "4c", 0.2522, 0, 0.6486], ["As", "2a", 0, 0, 0.3848], ["P", "2b", 0.5, 0, 0.8996]], "relaxed_in": "r²SCAN+rVV10", "starting_structure": "a calculated one from the Open Quantum Materials Database"}, "ground_state": {"method": "r²SCAN+rVV10", "program": "dft", "energy_above_hull_meV_per_atom": 1, "magnetic_order": "none"}, "notes_on_the_results": {"notes": ["By Löwdin's projections, As's p orbital along the axis of Vzz holds 1.64 electrons, and the two across it 1.48 each on average. These counts move charge from anions to cations, so they compare only between sites with like neighbours, and to about 0.03 electron. In our tests an imbalance of under 0.2 electron followed the gradient poorly."]}, "run_times": {"this_property": ["r²SCAN+rVV10 single point with electric field gradients (8 atoms, 180 k-points): 37 s on 4 vCPUs (Intel Xeon).", "r²SCAN+rVV10 single point (8 atoms, 180 k-points): 49 s on 4 vCPUs (Intel Xeon).", "Together these used 5.7 vCPU-minutes."]}}